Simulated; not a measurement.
{"formula": "Al4Sb3As", "space_group": "P-43m", "property": "a dopant's or impurity's charge states, levels and formation energy", "of": {"defect": "Ru on Al's site"}, "series": ["Guests on Al's site in Al4Sb3As (P-43m)", "Ru on Al's site in different crystals"], "results": {"r²SCAN+rVV10": {"method": {"name": "r²SCAN+rVV10 supercell at one k-point, searched from several starting structures in PBEsol, corrected for its size, and set against HSE06's band edges, with the energies of the states that are stable or nearly so from a larger supercell of 96 atoms at four k-points", "program": "VASP 6.6.1 for the supercells and the alignment of the band edges, and our DFT code for the host's permittivities, gap in HSE06 and competing phases, with our own scripts for the search, the relaxations and the size correction", "known_error": "As it's run here, against 33 measured levels of 4d and 5d metals on a site (21 in Si or Ge), this method was 0.18 eV off on average, or 14% of the gap (35% at worst), and mostly too high, where guessing mid-gap is 26% off. Any that it didn't find in the gap (5) count as at its edge. That passed our mark. The tests of the method as it's run here weren't blind: the calculation, and our rules for which values count, were refined after results on those cases had been seen, though nothing was fitted to them. Formation energies were checked only for 8 interstitial 3d metals in Si, and were 0.43 eV (16%) from measured ones on average, and mostly too low.", "formation_energies": "They are VASP's, all raised by 0.05 eV, which is our DFT code's difference from it on single points at a charge of 0, each with its own elements. That is because VASP's PAW files here are lighter."}, "values": {"host_band_gap_in_HSE06_eV": 1.42, "stable_charges": [1, 0, -1], "transition_levels": [{"charges": "+1/0", "above_valence_band_eV": 0.58, "below_conduction_band_eV": 0.84}, {"charges": "0/-1", "above_valence_band_eV": 1.21, "below_conduction_band_eV": 0.21}], "formation_energy_with_fermi_level_at_valence_band_top_eV": {"+2": 3.33, "+1": 2.7, "0": 3.28, "-1": 4.49, "-2": 6.19}, "formation_energy_with_fermi_level_in_mid_gap_eV": 3.28, "growth_for_these_energies": {"favours_the_defect": "most", "chemical_potentials_from_elements_at_0_K_eV": {"Ru": -1.3, "Al": -0.48}, "in_equilibrium_with": ["the phases into which the crystal would decompose, in its place", "elemental Sb", "solid AlSb from the Materials Project", "solid RuAl₂ from the Materials Project"]}, "unpaired_electrons": {"+1": 0, "0": 1, "-1": null}, "capture_of_a_carrier": {"check_of_the_relaxation_energy": {"method": "r²SCAN+rVV10 in VASP, on its own structures, corrected for each cell's size", "in_the_first_supercell_at_one_k_point_eV": 0.11, "in_96_atoms_with_four_k_points_eV": 0.09}, "charge_before": 1, "captures": "electron", "zero_phonon_line_eV": 0.84, "relaxation_energy_eV": 0.11, "mean_phonon_energy_meV": 28, "huang_rhys_factor": 4.0, "classical_barrier_to_nonradiative_capture_eV": 1.18, "emission_peak_if_radiative_eV": 0.73, "emission_width_at_300_K_eV": 0.19}}, "bader_charges": {"method": "Bader's partition of r²SCAN+rVV10's density in our DFT code, on VASP's structures and spins, in units of e. They are usually much smaller than formal charges.", "by_the_cell's_charge": {"+1": {"guest": -0.12, "atom_that_it_replaces": 1.91, "nearest_neighbours": [{"element": "Sb", "count": 3, "mean_charge": -1.16, "in_the_perfect_crystal": -1.87}, {"element": "As", "count": 1, "mean_charge": -1.45, "in_the_perfect_crystal": -2.03}]}, "0": {"guest": -0.13, "atom_that_it_replaces": 1.91, "nearest_neighbours": [{"element": "Sb", "count": 3, "mean_charge": -1.25, "in_the_perfect_crystal": -1.87}, {"element": "As", "count": 1, "mean_charge": -1.65, "in_the_perfect_crystal": -2.03}]}, "−1": {"guest": -0.21, "atom_that_it_replaces": 1.91, "nearest_neighbours": [{"element": "Sb", "count": 3, "mean_charge": -1.32, "in_the_perfect_crystal": -1.87}, {"element": "As", "count": 1, "mean_charge": -1.76, "in_the_perfect_crystal": -2.03}]}}}, "second_code": {"method": "Our DFT code repeated the stable states in r²SCAN+rVV10 as single points on VASP's structures and spins, with its own PAW files and its own energies of the elements. It then searched each for a lower electronic state, with the spin free and the atoms held. The structures, the band edges, any change in a larger supercell and any hydrogen-like estimate are taken from the first calculation, so those aren't checked.", "levels_above_valence_band": {"(+1/0)": {"VASP_eV": 0.58, "dft_eV": 0.58, "difference_as_percent_of_the_gap": -0.1}, "(0/−1)": {"VASP_eV": 1.21, "dft_eV": 1.23, "difference_as_percent_of_the_gap": 1.3}}, "formation_energy_from_the_elements_in_mid_gap": {"VASP_eV": 2.41, "dft_eV": 2.46, "difference_as_percent": 2.2}, "search_by_charge": {"+1": "It found no state more than 0.05 eV lower.", "0": "It found no state more than 0.05 eV lower.", "−1": "It found no state more than 0.05 eV lower."}}, "g0w0": {"method": "Our DFT code ran G₀W₀ from r²SCAN, without spin–orbit coupling, on the host's own cell, with a k-mesh of 4×4×4, and on the defect's closed shells, with the supercell's 48 sites and one k-point. A closed shell's quasiparticle gives the level with the atoms held, and our own code corrects that for the cell's size, taking its charge as a point. VASP's energy of the relaxation that follows is added where an electron leaves, and subtracted where one arrives. A level that takes several electrons at once is the mean of its steps. These levels weren't converged in the cell's size or checked against measurements, and a d or f level can depend strongly on the functional from which G₀W₀ starts.", "host's_gap_eV": 1.66, "levels": {"(+1/0)": {"r²SCAN+rVV10's_level_as_percent_of_HSE06's_gap": 41, "G₀W₀'s_level_above_its_valence_band_eV": 0.67, "as_percent_of_its_gap": 40, "steps": [{"from_charge": 1, "to_charge": 0, "G₀W₀'s_level_with_the_atoms_held_eV": 0.69, "r²SCAN+rVV10's_relaxation_energy_eV": 0.11, "change_in_a_larger_supercell_eV": 0.1}]}, "(0/−1)": {"r²SCAN+rVV10's_level_as_percent_of_HSE06's_gap": 85, "G₀W₀'s_level_above_its_valence_band_eV": 1.28, "as_percent_of_its_gap": 77, "steps": [{"from_charge": -1, "to_charge": 0, "G₀W₀'s_level_with_the_atoms_held_eV": 1.11, "r²SCAN+rVV10's_relaxation_energy_eV": 0.09, "change_in_a_larger_supercell_eV": 0.07}]}}}}, "HSE06": {"method": {"name": "HSE06 supercell at one k-point, with the atoms relaxed from where r²SCAN+rVV10 left them after a search in PBEsol, and corrected for its size, with r²SCAN+rVV10's changes of energy in a larger supercell of 96 atoms at four k-points", "program": "Our DFT code, after the semilocal runs in VASP 6.6.1, with our own scripts for the search, the relaxations and the size correction", "known_error": "As it's run here, against 33 measured levels of 4d and 5d metals on a site (21 in Si or Ge), this method was 0.12 eV off on average, or 10% of the gap (32% at worst), and mostly too high, where guessing mid-gap is 26% off. Any that it didn't find in the gap (6) count as at its edge. That passed our mark. The tests of the method as it's run here weren't blind: the calculation, and our rules for which values count, were refined after results on those cases had been seen, though nothing was fitted to them."}, "values": {"host_band_gap_eV": 1.42, "stable_charges": [1, 0, -1], "transition_levels": [{"charges": "+1/0", "above_valence_band_eV": 0.4, "below_conduction_band_eV": 1.02}, {"charges": "0/-1", "above_valence_band_eV": 1.1, "below_conduction_band_eV": 0.32}], "capture_of_a_carrier": {"check_of_the_relaxation_energy": {"method": "r²SCAN+rVV10 in VASP, on its own structures, corrected for each cell's size", "in_the_first_supercell_at_one_k_point_eV": 0.11, "in_96_atoms_with_four_k_points_eV": 0.09}, "charge_before": 1, "captures": "electron", "zero_phonon_line_eV": 1.02, "relaxation_energy_eV": 0.13, "mean_phonon_energy_meV": 28, "huang_rhys_factor": 4.6, "classical_barrier_to_nonradiative_capture_eV": 1.56, "emission_peak_if_radiative_eV": 0.89, "emission_width_at_300_K_eV": 0.2}}}, "DD-RSH-CAM": {"method": {"name": "DD-RSH-CAM supercell at one k-point, with the atoms relaxed from where r²SCAN+rVV10 left them after a search in PBEsol, and corrected for its size, with r²SCAN+rVV10's changes of energy in a larger supercell of 96 atoms at four k-points", "program": "Our DFT code, after the semilocal runs in VASP 6.6.1, with our own scripts for the search, the relaxations and the size correction", "known_error": "As it's run here, against 31 measured levels of 4d and 5d metals on a site (21 in Si or Ge), this method was 0.17 eV off on average, or 13% of the gap (32% at worst), and mostly too high, where guessing mid-gap is 25% off. Any that it didn't find in the gap (6) count as at its edge. That passed our mark. It gave no value for 2 more. The tests of the method as it's run here weren't blind: the calculation, and our rules for which values count, were refined after results on those cases had been seen, though nothing was fitted to them."}, "values": {"host_band_gap_eV": 1.47, "stable_charges": [1, 0, -1, -2], "transition_levels": [{"charges": "+1/0", "above_valence_band_eV": 0.35, "below_conduction_band_eV": 1.12}, {"charges": "0/-1", "above_valence_band_eV": 1.03, "below_conduction_band_eV": 0.45}, {"charges": "-1/-2", "above_valence_band_eV": 1.39, "below_conduction_band_eV": 0.09}], "capture_of_a_carrier": {"charge_before": -1, "captures": "hole", "zero_phonon_line_eV": 1.03, "relaxation_energy_eV": 0.15, "mean_phonon_energy_meV": 26, "huang_rhys_factor": 6.0, "classical_barrier_to_nonradiative_capture_eV": 1.23, "emission_peak_if_radiative_eV": 0.87, "emission_width_at_300_K_eV": 0.22}}}}, "agreement": "The functionals r²SCAN+rVV10, HSE06 and DD-RSH-CAM agree that this defect can turn positive (a donor level) or negative (an acceptor level), but not on its charges: in r²SCAN+rVV10 and HSE06 it is stable at a charge of +1, 0 and −1; in DD-RSH-CAM at +1, 0, −1 and −2. A level counts here however deep it is, and needn't dope the crystal. Of the levels that can be compared, (+1/0) differs most: r²SCAN+rVV10, HSE06 and DD-RSH-CAM put it 41%, 28% and 24% of the way up their gaps, and differ by 17% of the gap. These results aren't independent: the hybrids start from r²SCAN+rVV10's structures and spins, or from each other's, and try no other charge, and r²SCAN+rVV10 takes HSE06's band edges. At a charge of −1 their spins differ, with a net moment of 0 μB in r²SCAN+rVV10, 0 μB in HSE06 and 2 μB in DD-RSH-CAM.", "formation_energy_from_the_elements_in_mid_gap": {"about": "The guest comes from its element at 0 K, and any atom that it replaces returns to its own, so no compound limits their chemical potentials. The Fermi level is in the middle of HSE06's gap, and each method has its own lowest charge there. The elements have r²SCAN's structures and magnetic orders in each method, but for weak moments and moves worth under 0.05 eV, and any change that r²SCAN found in a larger supercell is added in each, unless the notes on HSE06 say otherwise. Unless it's noted otherwise, the r²SCAN and rev-vdW-DF2 values are VASP's, shifted by our DFT code's difference from it on single points in r²SCAN. The HSE06 value comes from the same code and supercells as its levels, with no dispersion forces. The rev-vdW-DF2 value comes from single points in VASP on r²SCAN's structures and spins, at each charge within 0.5 eV of the lowest in r²SCAN. HSE06's and rev-vdW-DF2's formation energies haven't been checked against measurements. HSE06's value rests on elemental Ru, and a hybrid is poorly suited to a metal with partly filled d bands.", "r²SCAN+rVV10": {"program": "VASP, shifted towards our DFT code", "charge": 0, "energy_eV": 2.46}, "HSE06": {"program": "our DFT code", "charge": 0, "energy_eV": 2.13, "by_charge_with_fermi_level_at_valence_band_top_eV": {"+1": 1.73, "0": 2.13, "−1": 3.23}}, "rev-vdW-DF2": {"program": "VASP, shifted towards our DFT code", "charge": 0, "energy_eV": 2.5}, "agreement": {"on_the_sign": "they agree", "spread_eV": 0.37, "spread_as_percent_of_the_mean_size": 16}}, "explaining_quantities": {"about": "These are for the first supercell, and the charges that came out stable, except those whose energy is only an estimate. Each functional relaxes from the last one's structure, and stops once it's predicted to gain under 8 meV more (16 in r²SCAN, after its first step), so distances may be a few hundredths of an Å off its own minimum, or still the last one's. One k-point can split bonds that should be equal, by as much as 6% for a soft centre in a narrow gap, and so a splitting of that size doesn't show a real distortion. A guest's move off its site may be false too. Orbitals are Kohn–Sham ones at the supercell's one k-point, which misses the band edges, and count from that functional's own valence-band top with no correction for the cell's charge, so they aren't transition levels. The nearest atoms needn't all be bonded.", "host_band_edges_on_r²SCAN+rVV10's_structure_with_the_mean_potentials_aligned": {"r²SCAN+rVV10": {"valence_band_top_eV": 0.0, "conduction_band_bottom_eV": 1.13}, "HSE06": {"valence_band_top_eV": -0.26, "conduction_band_bottom_eV": 1.17}}, "host_static_permittivity_in_r²SCAN_principal_values": [11.3, 11.3, 11.3], "r²SCAN+rVV10": {"moments_and_shares": "within VASP's atomic spheres", "nearest_atoms_of_the_replaced_atom_Å": {"As": [2.51], "Sb": [2.65, 2.65, 2.65]}, "by_charge": {"+1": {"nearest_atoms_Å": {"As": [2.41], "Sb": [2.56, 2.56, 2.57]}, "guest_off_its_site_Å": 0.09, "largest_move_of_a_host_atom_Å": 0.14, "the_cell's_moment_μB": 0, "highest_filled_orbital": {"eV": -0.36, "percent_on_the_guest": 41}, "lowest_empty_orbital": {"eV": 0.46, "percent_on_the_guest": 57}}, "0": {"nearest_atoms_Å": {"As": [2.44], "Sb": [2.57, 2.58, 2.58]}, "guest_off_its_site_Å": 0.15, "largest_move_of_a_host_atom_Å": 0.18, "the_cell's_moment_μB": 1, "moment_on_the_guest_μB": 0.6, "highest_filled_orbital": {"eV": 0.25, "percent_on_the_guest": 52}, "lowest_empty_orbital": {"eV": 0.9, "percent_on_the_guest": 60}}, "-1": {"is_settled": false, "nearest_atoms_Å": {"As": [2.44], "Sb": [2.56, 2.57, 2.58]}, "guest_off_its_site_Å": 0.26, "largest_move_of_a_host_atom_Å": 0.26, "the_cell's_moment_μB": 0, "highest_filled_orbital": {"eV": 0.7, "percent_on_the_guest": 63}, "lowest_empty_orbital": {"eV": 1.23, "percent_on_the_guest": 64}}}}, "HSE06": {"moments_and_shares": "Hirshfeld's and Voronoi's, in our DFT code", "nearest_atoms_of_the_replaced_atom_Å": {"As": [2.51], "Sb": [2.65, 2.65, 2.65]}, "by_charge": {"+1": {"no_atom_moved_in_this_functional": true, "nearest_atoms_Å": {"As": [2.42], "Sb": [2.55, 2.56, 2.57]}, "guest_off_its_site_Å": 0.09, "largest_move_of_a_host_atom_Å": 0.14, "the_cell's_moment_μB": 0, "highest_filled_orbital": {"eV": -0.49, "percent_on_the_guest": 9}, "lowest_empty_orbital": {"eV": 0.82, "percent_on_the_guest": 36}}, "0": {"no_atom_moved_in_this_functional": true, "nearest_atoms_Å": {"As": [2.45], "Sb": [2.56, 2.57, 2.58]}, "guest_off_its_site_Å": 0.15, "largest_move_of_a_host_atom_Å": 0.18, "the_cell's_moment_μB": 1, "moment_on_the_guest_μB": 0.68, "highest_filled_orbital": {"eV": 0.11, "percent_on_the_guest": 25}, "lowest_empty_orbital": {"eV": 1.27, "percent_on_the_guest": 36}}, "-1": {"nearest_atoms_Å": {"As": [2.45], "Sb": [2.55, 2.56, 2.57]}, "guest_off_its_site_Å": 0.29, "largest_move_of_a_host_atom_Å": 0.29, "the_cell's_moment_μB": 0, "highest_filled_orbital": {"eV": 0.52, "percent_on_the_guest": 36}, "lowest_empty_orbital": {"eV": 1.69, "percent_on_the_guest": 37}}}}, "DD-RSH-CAM": {"moments_and_shares": "Hirshfeld's and Voronoi's, in our DFT code", "nearest_atoms_of_the_replaced_atom_Å": {"As": [2.51], "Sb": [2.65, 2.65, 2.65]}, "by_charge": {"+1": {"nearest_atoms_Å": {"As": [2.4], "Sb": [2.54, 2.54, 2.55]}, "guest_off_its_site_Å": 0.09, "largest_move_of_a_host_atom_Å": 0.15, "the_cell's_moment_μB": 0, "highest_filled_orbital": {"eV": -0.51, "percent_on_the_guest": 5}, "lowest_empty_orbital": {"eV": 0.94, "percent_on_the_guest": 35}}, "0": {"nearest_atoms_Å": {"As": [2.46], "Sb": [2.57, 2.57, 2.58]}, "guest_off_its_site_Å": 0.15, "largest_move_of_a_host_atom_Å": 0.18, "the_cell's_moment_μB": 1, "moment_on_the_guest_μB": 0.92, "highest_filled_orbital": {"eV": -0.03, "percent_on_the_guest": 19}, "lowest_empty_orbital": {"eV": 1.27, "percent_on_the_guest": 33}}, "-1": {"nearest_atoms_Å": {"As": [2.49], "Sb": [2.58, 2.61, 2.63]}, "guest_off_its_site_Å": 0.09, "largest_move_of_a_host_atom_Å": 0.17, "the_cell's_moment_μB": 2, "moment_on_the_guest_μB": 1.64, "highest_filled_orbital": {"eV": 0.41, "percent_on_the_guest": 24}, "lowest_empty_orbital": {"eV": 1.45, "percent_on_the_guest": 31}}, "-2": {"nearest_atoms_Å": {"As": [2.49], "Sb": [2.64, 2.64, 2.64]}, "guest_off_its_site_Å": 0.07, "largest_move_of_a_host_atom_Å": 0.07, "the_cell's_moment_μB": 3, "moment_on_the_guest_μB": 2.2, "highest_filled_orbital": {"eV": 0.66, "percent_on_the_guest": 25}, "lowest_empty_orbital": {"eV": 2.13, "percent_on_the_guest": 4}}}}}, "structure": {"host": {"relaxed_in": "r²SCAN+rVV10", "relaxed_by": "our DFT code", "cell": {"a": 6.035}, "sites": [["Al", "4e", 0.2401, 0.2401, 0.2401], ["Sb", "3c", 0, 0.5, 0.5], ["As", "1a", 0, 0, 0]], "starting_structure": "an ordered model of a disordered alloy, made by putting other elements into a structure from the Materials Project or the Crystallography Open Database and relaxing it with the learned potential PET-OMat"}, "defect_in_r²SCAN+rVV10": {"supercell_vectors_Å": [[-6.035, -6.035, 6.035], [-6.035, 6.035, 6.035], [-6.035, 0.0, -12.07]], "the_16_nearest_atoms_from_the_guest_by_charge_Å": {"+1": [["As", -1.4, -1.39, -1.39], ["Sb", 1.55, -1.31, 1.56], ["Sb", -1.32, 1.55, 1.55], ["Sb", 1.56, 1.56, -1.32], ["Al", 0.07, -2.85, -2.85], ["Al", -2.87, 0.08, -2.85], ["Al", -2.87, -2.86, 0.09], ["Al", 0.0, 3.18, -2.81], ["Al", 3.18, -2.82, 0.02], ["Al", -2.82, 3.18, 0.02], ["Al", 0.01, -2.82, 3.19], ["Al", 3.18, 0.02, -2.83], ["Al", -2.84, 0.02, 3.2], ["Al", 3.18, 3.19, 0.09], ["Al", 0.09, 3.19, 3.19], ["Al", 3.2, 0.09, 3.2]], "0": [["As", -1.49, -1.38, -1.35], ["Sb", 1.58, -1.22, 1.62], ["Sb", 1.6, 1.62, -1.21], ["Sb", -1.28, 1.58, 1.59], ["Al", 0.02, -2.8, -2.78], ["Al", -2.89, 0.09, -2.8], ["Al", -2.9, -2.83, 0.12], ["Al", 0.03, 3.2, -2.72], ["Al", 3.17, -2.75, 0.08], ["Al", 3.18, 0.09, -2.76], ["Al", 0.03, -2.74, 3.2], ["Al", -2.81, 3.2, 0.11], ["Al", -2.83, 0.1, 3.21], ["Al", 0.08, 3.22, 3.22], ["Al", 3.22, 3.25, 0.12], ["Al", 3.21, 0.12, 3.26]], "-1, not settled": [["As", -1.57, -1.3, -1.34], ["Sb", 1.62, -1.06, 1.67], ["Sb", 1.6, 1.68, -1.1], ["Sb", -1.22, 1.62, 1.59], ["Al", 0.01, -2.68, -2.7], ["Al", -2.89, -2.73, 0.18], ["Al", -2.91, 0.19, -2.77], ["Al", 3.17, -2.63, 0.16], ["Al", 0.07, -2.61, 3.23], ["Al", 3.2, 0.22, -2.68], ["Al", 0.07, 3.27, -2.63], ["Al", -2.81, 0.22, 3.24], ["Al", -2.78, 3.28, 0.19], ["Al", 0.08, 3.28, 3.24], ["Al", 3.24, 0.19, 3.33], ["Al", 3.23, 3.34, 0.15]]}}}, "notes": {"on all the methods": ["Charges from +3 to −3 were calculated, in a supercell of 48 atoms whose images lie 10.5 Å apart. There, at one mean-value k-point, away from Γ, VASP relaxed 54 defect structures with PBEsol, and then, with r²SCAN+rVV10, the best at each charge that the defect held. A relaxation stops, often at its first step in the second functional, once it is predicted to gain under 4 meV more in the first or 8 meV in the second (16 after its first step), and that gain is counted. One that runs out of steps may have up to 50 meV left. The size correction (after Kumagai and Oba) uses a static permittivity of 11.3. Of the structures in PBEsol, 16 began from random distortions, at charges of +1, 0, −1 and −2. Where PBEsol left other forms near the best there, the lowest few were relaxed in r²SCAN+rVV10 too. That stage found no clearly lower state that is counted. At the end the best structure was also tried with the net moment that a hybrid had found in a first pass: 2 μB at −1. That one was relaxed in r²SCAN+rVV10 in the first supercell and, if it was sound there, in the larger one, which decides. At −1 it gave no clearly lower state that is counted in r²SCAN+rVV10.", "Only the nearest neighbours are listed, so longer bonds may be left out.", "Every value leaves out spin–orbit coupling, which in r²SCAN+rVV10 narrows the host's gap by 0.18 eV (16%).", "The host was relaxed with its symmetry kept. On a coarser k-mesh that both codes took, VASP's gap with the supercell's PAW files differs from our DFT code's in HSE06 by +0.018 eV (+1.3%), and in DD-RSH-CAM by +0.088 eV (+6.0%). The conduction-band bottom is set by our DFT code's gap, so depths below it from VASP's cells would change by as much against VASP's own.", "DD-RSH-CAM's share of exact exchange comes from the electronic permittivity in r²SCAN, and wasn't made self-consistent. Fitted to the screening in the random-phase approximation on r²SCAN's bands, its inverse range is 1.16 Å⁻¹.", "The search can still miss a lower structure. In 91 settled defects of a random sample, twelve further random starting structures at each charge that they held lowered the least energy at some Fermi level by over 0.1 eV in 11, in r²SCAN's first supercell. The median of those falls was 0.4 eV (17% of the gap), and the largest 1.9 eV. Counting unstable charges too, 27 of 424 states fell by over 0.1 eV. This record's values include no such further random structures.", "To scale any error here, 0.1 eV is 7% of this crystal's gap in HSE06. The tests and other runs of ours that the methods' notes cite mostly used earlier builds of the programs."], "on r²SCAN+rVV10": ["Aligned by the mean electrostatic potential, HSE06's valence-band top lies 0.26 eV below r²SCAN+rVV10's, and its conduction-band bottom 0.04 eV above r²SCAN+rVV10's, whose gap is 1.13 eV with the supercell's settings. Unless it is said below, a deep level stays put while those edges move, so its depth changes by that edge's shift.", "With r²SCAN+rVV10, VASP also relaxed the states that are stable or nearly so in a larger supercell, of 96 atoms whose images lie 14.8 Å apart, and corrected them likewise. That changed their energies by −0.33 eV at +1, −0.24 eV at 0, −0.17 eV at −1 and −0.10 eV at −2. In that cell they and the perfect crystal were last relaxed with four k-points in place of one, which by itself changed their energies by up to 0.06 eV. The results include those changes, while the structures and the relaxation that follows a capture are the first cell's. Any other charge takes the change of the nearest one that was repeated. Counting from the valence-band top, the first cell alone gave (+1/0) at 0.49 eV; (0/−1) at 1.14 eV. A still larger cell might move the formation energy by up to as much again, either way.", "At a charge of −1, it has 1 As at 2.44 Å and 3 Sb at 2.57 Å, where Al had 1 As at 2.51 Å and 3 Sb at 2.65 Å, and lies 0.3 Å off the site. At a charge of 0, with one unpaired electron and 75% of the atoms' spin on one Ru, it has 1 As at 2.44 Å and 3 Sb at 2.57 Å, where Al had 1 As at 2.51 Å and 3 Sb at 2.65 Å. At a charge of +1, it has 1 As at 2.41 Å and 3 Sb at 2.56 Å, where Al had 1 As at 2.51 Å and 3 Sb at 2.65 Å.", "These energies put the crystal 26 meV per atom above its competing phases of other formulas, which is within the functional's error, so it is taken as level with them, which narrows the chemical potentials' range or fixes them.", "At a charge of +1 the defect can capture an electron from the conduction-band bottom, which frees 0.84 eV. The atoms then move, by 2.1 amu^½ Å in mass-weighted distance, and give 0.11 eV to phonons, so the emission peaks at 0.73 eV. By the forces that set off that motion, the phonons' mean energy is 28 meV, and so the Huang–Rhys factor is 4.0. That makes the band 0.13 eV wide at half its height in the cold, and 0.19 eV at 300 K. The two states' parabolas cross 1.2 eV up, which is the classical barrier to capture without light. Any error in HSE06's gap passes into these energies. Stiff modes rule the phonons' mean energy, so the Huang–Rhys factor is a lower bound. This isn't the light of a transition within Ru's own d or f shells, which wasn't calculated. In our tests of an earlier version of this method in GaN, emission peaks were 0.15 to 0.9 eV too low, or 4 to 26% of its gap.", "Where Ru has a partly filled d or f shell, its levels are less sure, since r²SCAN misplaces such a shell. The spin isn't settled, since in the first supercell, with two unpaired electrons the charge of −1 lies only about 0.02 eV higher than with none.", "These numbers aren't settled, and are only for information. With the Fermi level at the valence-band top, the formation energy came out at 4.22 eV at a charge of +3.", "With the Fermi level at the valence-band top, the formation energy is 8.44 eV at a charge of −3. By these runs that charge is never stable, and in a larger cell the defect may not keep it.", "At a charge of +2, where it isn't stable, the last carriers may be the band's own, which only so small a cell holds near the defect.", "The chemical potentials rest on energies at 0 K in r²SCAN+rVV10, by our DFT code, of the elements, the host and any competing phases, each relaxed within its symmetry and searched for lower magnetic states in small cells. Those phases were picked from lists of known and predicted crystals by earlier calculations and learned potentials' estimates, so one may have been missed. Unmeasured cells that seem to be only the host with a little of the guest weren't counted."], "on HSE06": ["Our DFT code then relaxed the perfect cell and eleven of the defect's structures in HSE06, on the same lattice but without dispersion forces. The perfect cell's atoms moved by up to 0.01 Å, which gained 0.00 eV, and the defect's structures were given the same moves beforehand. The valence-band top and the gap of 1.42 eV are HSE06's by our DFT code for the crystal's own cell, whose atoms were relaxed likewise, but on a k-mesh and with its symmetry kept. That hardly changed the gap.", "At each structure's end our DFT code searched for a lower electronic state, with the net spin free. The atoms were held in that search, so it can miss a state that is lower only once they have moved. For the states that count it found none more than 0.03 eV lower.", "With r²SCAN+rVV10, VASP also relaxed the states that are stable or nearly so in a larger supercell, of 96 atoms whose images lie 14.8 Å apart, and corrected them likewise. That changed their energies by −0.33 eV at +1, −0.24 eV at 0, −0.17 eV at −1 and −0.10 eV at −2. In that cell they and the perfect crystal were last relaxed with four k-points in place of one, which by itself changed their energies by up to 0.06 eV. HSE06 wasn't run in that cell, and its energies at those charges are given the same changes. Any other charge takes the change of the nearest one that was repeated.", "As the Fermi level rises through the gap, the defect's charge goes from +1 to 0, then −1. (+1/0) lies 0.40 eV above the valence-band top and 1.02 eV below the conduction-band bottom. (0/−1) lies 1.10 eV above the valence-band top and 0.32 eV below the conduction-band bottom.", "Counting from the valence-band top, the study from r²SCAN+rVV10's energies, in the same gap, has (+1/0) at 0.58 eV; (0/−1) at 1.21 eV.", "At a charge of −1, it has 1 As at 2.45 Å and 3 Sb at 2.56 Å, where Al had 1 As at 2.52 Å and 3 Sb at 2.65 Å, and lies 0.3 Å off the site. At a charge of 0, with one unpaired electron and 66% of the atoms' spin on one Ru, it has 1 As at 2.45 Å and 3 Sb at 2.57 Å, where Al had 1 As at 2.52 Å and 3 Sb at 2.65 Å. At a charge of +1, it has 1 As at 2.42 Å and 3 Sb at 2.56 Å, where Al had 1 As at 2.52 Å and 3 Sb at 2.65 Å.", "The defect's own relaxation in HSE06 gained 0.01 eV at +3, 0.01 eV at +2, 0.00 eV at +1, 0.00 eV at 0, 0.01 eV at −1, 0.01 eV at −2 and 0.01 eV at −3.", "At a charge of +1 the defect can capture an electron from the conduction-band bottom, which frees 1.02 eV. The atoms then move, by 2.1 amu^½ Å in mass-weighted distance, and give 0.13 eV to phonons, so the emission peaks at 0.89 eV. Of that relaxation, 0.02 eV is the correction for the cell's size, mostly for the ions' polarisation beyond it. The motion and its forces are only those within the cell. By the forces that set off that motion, the phonons' mean energy is 28 meV, and so the Huang–Rhys factor is 4.6. That makes the band 0.14 eV wide at half its height in the cold, and 0.20 eV at 300 K. The two states' parabolas cross 1.6 eV up, which is the classical barrier to capture without light. Any error in HSE06's gap passes into these energies. Stiff modes rule the phonons' mean energy, so the Huang–Rhys factor is a lower bound. This isn't the light of a transition within Ru's own d or f shells, which wasn't calculated. This hybrid's light, as it's calculated here, wasn't checked against measurement.", "Where Ru has a partly filled d or f shell, its levels are less sure, since its starting structures and spins come from semilocal functionals, and a hybrid too can misplace such a shell."], "on DD-RSH-CAM": ["Our DFT code then relaxed the perfect cell and eleven of the defect's structures in DD-RSH-CAM, on the same lattice but without dispersion forces. The perfect cell's atoms hardly moved. The valence-band top and the gap of 1.47 eV are DD-RSH-CAM's by our DFT code for the crystal's own cell, whose atoms were relaxed likewise, but on a k-mesh and with its symmetry kept. That hardly changed the gap. DD-RSH-CAM's share of exact exchange falls from 100% at short range to 10% at long range, which is the inverse of the crystal's electronic permittivity, and is half way between at 0.4 Å.", "At each structure's end our DFT code searched for a lower electronic state, with the net spin free. The atoms were held in that search, so it can miss a state that is lower only once they have moved. For the states that count it found none more than 0.03 eV lower.", "With r²SCAN+rVV10, VASP also relaxed the states that are stable or nearly so in a larger supercell, of 96 atoms whose images lie 14.8 Å apart, and corrected them likewise. That changed their energies by −0.33 eV at +1, −0.24 eV at 0, −0.17 eV at −1 and −0.10 eV at −2. In that cell they and the perfect crystal were last relaxed with four k-points in place of one, which by itself changed their energies by up to 0.06 eV. DD-RSH-CAM wasn't run in that cell, and its energies at those charges are given the same changes. Any other charge takes the change of the nearest one that was repeated. But the hybrid's state takes −0.12 eV at −1 instead, which is r²SCAN+rVV10's change for another of its structures or spins.", "As the Fermi level rises through the gap, the defect's charge goes from +1 to 0, then −1, then −2. (+1/0) lies 0.35 eV above the valence-band top and 1.12 eV below the conduction-band bottom. (0/−1) lies 1.03 eV above the valence-band top and 0.45 eV below the conduction-band bottom. (−1/−2) lies 1.39 eV above the valence-band top and 0.09 eV below the conduction-band bottom.", "Counting from the valence-band top, the study from r²SCAN+rVV10's energies, in HSE06's gap of 1.4 eV, has (+1/0) at 0.58 eV; (0/−1) at 1.21 eV. That puts (+1/0) 0.84 eV and (0/−1) 0.21 eV below HSE06's conduction-band bottom.", "At a charge of −1, with two unpaired electrons and 76% of the atoms' spin on one Ru, it has 1 As at 2.49 Å and 3 Sb at 2.58 to 2.63 Å, where Al had 1 As at 2.51 Å and 3 Sb at 2.65 Å. At a charge of 0, with one unpaired electron and 72% of the atoms' spin on one Ru, it has 1 As at 2.46 Å and 3 Sb at 2.57 Å, where Al had 1 As at 2.51 Å and 3 Sb at 2.65 Å. At a charge of −2, with three unpaired electrons and 73% of the atoms' spin on one Ru, it has 1 As at 2.49 Å and 3 Sb at 2.64 Å, where Al had 1 As at 2.51 Å and 3 Sb at 2.65 Å. At a charge of +1, it has 1 As at 2.40 Å and 3 Sb at 2.54 Å, where Al had 1 As at 2.51 Å and 3 Sb at 2.65 Å.", "The defect's own relaxation in DD-RSH-CAM gained 0.01 eV at +3, 0.02 eV at +2, 0.01 eV at +1, 0.00 eV at 0, 0.02 eV at −1, 0.03 eV at −2 and 0.01 eV at −3.", "At a charge of −1 the defect can capture a hole from the valence-band top, which frees 1.03 eV. The atoms then move, by 2.8 amu^½ Å in mass-weighted distance, and give 0.15 eV to phonons, so the emission peaks at 0.87 eV. Of that relaxation, 0.02 eV is the correction for the cell's size, mostly for the ions' polarisation beyond it. The motion and its forces are only those within the cell. By the forces that set off that motion, the phonons' mean energy is 26 meV, and so the Huang–Rhys factor is 6.0. That makes the band 0.15 eV wide at half its height in the cold, and 0.22 eV at 300 K. The two states' parabolas cross 1.2 eV up, which is the classical barrier to capture without light. Any error in DD-RSH-CAM's gap passes into these energies. Stiff modes rule the phonons' mean energy, so the Huang–Rhys factor is a lower bound. This isn't the light of a transition within Ru's own d or f shells, which wasn't calculated. This hybrid's light, as it's calculated here, wasn't checked against measurement. This capture's relaxation rests on one k-point in the first supercell, and has no usable check on more. ", "Where Ru has a partly filled d or f shell, its levels are less sure, since its starting structures and spins come from semilocal functionals, and a hybrid too can misplace such a shell. That near the conduction-band bottom, and at so high a charge, (−1/−2) may not lie in the gap at all, given the error of the correction for the cell's size."]}, "run_times": ["HSE06 single point, with a search for lower states, in our DFT code, 2 runs (48 atoms): 241 to 250 s each on 8 vCPUs (AMD EPYC, Intel Xeon).", "HSE06 relaxation, with a search for lower states, in our DFT code, 12 runs (48 atoms): 195 to 1,293 s each on 8 vCPUs (AMD EPYC, Intel Xeon).", "HSE06 band edges of the host in our DFT code, 2 runs (8 atoms): 8 to 31 s each on 16 vCPUs (AMD EPYC, Intel Xeon).", "HSE06 relaxation of the host's own cell in our DFT code (8 atoms): 12 s on 8 vCPUs (Intel Xeon).", "DD-RSH-CAM single point, with a search for lower states, in our DFT code, 2 runs (48 atoms): 455 to 781 s each on 8 vCPUs (Intel Xeon).", "DD-RSH-CAM relaxation, with a search for lower states, in our DFT code, 12 runs (48 atoms): 156 to 2,184 s each on 8 vCPUs (AMD EPYC, Intel Xeon).", "DD-RSH-CAM band edges of the host in our DFT code, 2 runs (8 atoms): 14 to 15 s each on 16 vCPUs (AMD EPYC).", "DD-RSH-CAM relaxation of the host's own cell in our DFT code (8 atoms): 22 s on 8 vCPUs (Intel Xeon).", "HSE06 single point of a reference in our DFT code, 2 runs (1 to 2 atoms): 7 to 35 s each on 8 vCPUs (AMD EPYC).", "r²SCAN+rVV10 single point, with a search for lower states, in our DFT code, 4 runs (48 atoms): 48 to 334 s each on 8 vCPUs (Intel Xeon).", "r²SCAN+rVV10 single point of a reference in our DFT code, 2 runs (1 to 2 atoms): 2 to 4 s each on 8 vCPUs (AMD EPYC).", "G₀W₀ of the host in our DFT code (8 atoms): 25 s on 16 vCPUs (AMD EPYC).", "G₀W₀ of a doped supercell in our DFT code, 2 runs (48 atoms): 53 to 166 s each on 16 vCPUs (AMD EPYC, Intel Xeon)."]}